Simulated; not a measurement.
{"formula": "NaGdCu2F8", "space_group": "I422", "property": "relaxed structure and formation energy", "method": {"name": "r²SCAN+U (U = 3 eV on Cu)", "program": "dft", "known_error": "On oxides, oxysalts and halides of mono- and divalent Cu in our tests, each left out of the fit of its elements' energies, it missed measured formation enthalpies by 0.02 eV per atom on average. Its competing phases and elements may have used any of our builds. Put on one zero, their energies agreed within 0.13 meV per atom in nine of ten, but about one magnetic run in fifty ended in another state."}, "notes": ["A learned potential took the relaxation's first steps, and DFT finished it. No distortion of lower symmetry was looked for, except any that an order of spins or orbitals brings, so the crystal may be unstable against one.", "The hull is built from a list of measured and predicted phases of these elements, in the same method. Most of those were relaxed by a learned potential and then loosely by DFT, which in a few left the potential's cell as it was.", "The energies of the metals with a U, and of O₂, F₂ and Cl₂, each have a shift that is fitted to measured formation enthalpies.", "Through its 8 F, Na shares edges with 4 Gd, and corners with 8 Cu. Through its 8 F, Gd shares edges with 4 Na, and corners with 8 Cu. Through its 4 F, Cu shares corners with 4 Na and 4 Gd.", "The formation energy is relative to bcc Na, ferromagnetic hcp Gd, Cu's fitted energy and F₂'s fitted energy.", "Our list of phases has no other structure of this formula, so none was compared.", "The relaxed crystal is itself among the listed phases, one from the Materials Project.", "In our tests on five chlorides and bromides, the gap in r²SCAN with a U was up to 1.5 eV too narrow. We have tested no fluoride, whose gap may be several eV too narrow.", "r²SCAN+U can choose the wrong magnetic order, or give one to a crystal that really has none."], "caution": "Some of these results are doubtful; see the notes after them.", "values": {"formation_energy_eV_per_atom": -2.93, "energy_above_hull_meV_per_atom": 0, "band_gap_eV": 3.46, "gap_is_direct": false, "least_direct_gap_eV": 3.85, "density_g_per_cm3": 5.08, "volume_Å3_per_atom": 12.51, "magnetic_order": "ferrimagnetic", "kind_of_order_is_decided_in_this_method": false, "net_moment_μB_per_formula_unit": 5.0, "dimensions_of_bonding": 3, "is_polar": false, "nearest_neighbours_Å": {"Cu–F": 1.9, "Gd–F": 2.31, "Na–F": 2.4}, "neighbours": {"Na": "8 F at 2.40 Å", "Gd": "8 F at 2.31 Å", "Cu": "4 F at 1.90 Å [CuF₄ square]", "F": "1 Cu at 1.90 Å, 1 Gd at 2.31 Å and 1 Na at 2.40 Å"}, "shortest_distances_of_other_pairs_Å": {"Na–Cu": 3.73, "Gd–Cu": 3.73, "Na–Gd": 3.81, "Cu–Cu": 3.81}, "lowest_mixture_of_other_formulas": [{"formula": "CuF2", "space_group": "P2_1/c", "share_of_atoms": 0.5, "formation_energy_eV_per_atom": -1.878, "structure_is_from": "the Materials Project"}, {"formula": "NaGdF4", "space_group": "P3", "share_of_atoms": 0.5, "formation_energy_eV_per_atom": -3.971, "structure_is_by_analogy": true}], "energy_above_that_mixture_meV_per_atom": -5}, "structure": {"cell": {"a": 5.386, "c": 10.351}, "sites": [["Na", "2a", 0, 0, 0], ["Gd", "2b", 0, 0, 0.5], ["Cu", "4d", 0, 0.5, 0.25], ["F", "16k", 0.1725, 0.3136, 0.623]], "relaxed_in": "r²SCAN+U (U = 3 eV on Cu)", "before_relaxation": {"source": "a calculated one from the Materials Project", "space_group": "I422", "cell": {"a": 5.481, "c": 10.413}, "sites": [["Na", "2a", 0, 0, 0], ["Gd", "2b", 0, 0, 0.5], ["Cu", "4d", 0, 0.5, 0.25], ["F", "16k", 0.1681, 0.3119, 0.6229]]}}, "notes_on_the_results": {"notes": ["The magnetic order is undecided, since the lowest states are too close to rank with confidence.", "The gap depends on the order: in r²SCAN+U and on the same k-points, another state, with opposed spins and no net moment, has a gap that is 0.16 eV wider.", "Occupations of the d shells' natural orbitals, out of 1 for each spin, with U = 3 eV on Cu: Cu, majority 1.00 × 2, 0.99 × 3 and minority 1.00 × 2, 0.99, 0.98, 0.23.", "The electrons with a U may settle in several states, and this is the lowest that a search found in this cell.", "The band gap runs from the top of the valence bands at the zone-boundary point k = (0.5, 0.5, 0) in the minority spin to the bottom of the conduction bands at the zone-boundary point k = (0.5, 0.5, 0) in the other. The least direct gap within one spin lies at the zone-boundary point k = (0.5, 0.5, 0). Here k is in the reciprocal axes of the conventional cell."]}, "run_times": {"relaxation_and_ground_state": ["r²SCAN+U single point, 16 runs (spin-polarised): from 9 s (12 atoms, 32 k-points, light settings) to 1.7 min (24 atoms, 128 k-points) on 4 vCPUs, summing to 7.7 min.", "r²SCAN+U single point, 4 runs (24 atoms, spin-polarised, light settings): from 16 s to 29 s (both of those: 64 k-points) on 16 vCPUs (Intel Xeon), summing to 99 s.", "r²SCAN+U search for the lowest filling of the orbitals, 2 runs (12 atoms, 16 k-points, spin-polarised, light settings): 13 to 16 s each on 4 vCPUs (AMD EPYC).", "r²SCAN+U relaxation (12 atoms, 75 k-points, spin-polarised, 6 steps): 16 s on 4 vCPUs (Intel Xeon 6975P-C).", "r²SCAN+U single point with band energies, 3 runs (12 atoms, 256 k-points, spin-polarised): from 27 s (bands at 24 k-points) to 63 s (bands at 61 k-points) on 4 vCPUs, summing to 2.1 min.", "Together these used 69 vCPU-minutes."]}}